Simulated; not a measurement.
{"formula": "Mg2Pd4Cu2B", "space_group": "I4/mmm", "property": "plasma frequency and Fermi velocity", "method": {"name": "r²SCAN", "program": "The DFT code and BoltzTraP2 26.3.1", "known_error": "In our tests on 28 metals, its plasma frequencies missed the measured ones by 13% in the median and were mostly too high, most of all in the magnets Fe and FeSn, at 1.7 and 2.6 times the measured."}, "notes": ["BoltzTraP2 interpolated the bands from 405 irreducible k-points. The sums over the Fermi surface are at 300 K, without spin–orbit coupling. The plasma frequency is Drude's, unscreened. All electrons are taken to have one mean free path λ, which isn't calculated. Correlations that make electrons heavier are left out."], "values": {"plasma_frequency_eV": 4.85, "rms_fermi_velocity_1e5_m_per_s": 6.35, "resistivity_times_mean_free_path_1e-16_ohm_m2": 14.8, "lowest_plasma_frequency_eV": 4.55, "highest_plasma_frequency_eV": 5.39, "resistivity_times_mean_free_path_along_best_axis_1e-16_ohm_m2": 11.8, "resistivity_times_mean_free_path_along_worst_axis_1e-16_ohm_m2": 17.0}, "structure": {"cell": {"a": 5.698, "c": 7.639}, "sites": [["Mg", "4d", 0, 0.5, 0.25], ["Pd", "8h", 0.2553, 0.2553, 0], ["Cu", "4e", 0, 0, 0.2659], ["B", "2a", 0, 0, 0]], "relaxed_in": "r²SCAN", "starting_structure": "a calculated one from the Alexandria database"}, "ground_state": {"method": "r²SCAN", "program": "dft", "energy_above_hull_meV_per_atom": 13, "magnetic_order": "none"}, "notes_on_the_results": {"notes": ["The plasma frequency is 4.55 eV in the ab plane and 5.39 along c, with a root mean square of 4.85. On their own k-mesh, these sums have 0.31 states per eV and atom at the Fermi level.", "The resistivity times λ is 17.0 × 10⁻¹⁶ Ω m² in the ab plane and 11.8 along c, with a harmonic mean of 14.8."]}, "run_times": {"this_property": ["r²SCAN single point with band energies, 2 runs (9 atoms, 7×7×7 k-mesh): 16 s (bands at 66 k-points) and 24 s (bands at 150 k-points) on 4 vCPUs (AMD EPYC).", "r²SCAN single point with band energies, 3 runs (9 atoms, 7×7×7 k-mesh): from 12 s (bands at 405 k-points) to 14 s (bands at 320 k-points) on 16 vCPUs (AMD EPYC), summing to 40 s.", "BoltzTraP2, band interpolation and Boltzmann transport, 3 runs (9 atoms, 5 bands): from 9 s (66 irreducible k-points) to 11 s (405 irreducible k-points) on 4 vCPUs (AMD EPYC), summing to 29 s.", "Together these used 15 vCPU-minutes."]}}